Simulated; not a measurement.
{"formula": "BaGa12O19", "space_group": "P6_3mc", "property": "orbital make-up of the electronic states", "method": {"name": "r²SCAN, with Löwdin's projections of the states", "program": "our DFT code", "known_error": "In our tests on 61 crystals, our DFT code and VASP agreed within 0.05 eV on a centre and 1 point on a share nine times in ten, but another choice of orbitals often changes a share by 10 to 60% of itself, and typically moves a centre by 0.1 eV, or by 0.3 for an early metal's d and 0.7 for a metal's p."}, "notes": ["Our DFT code projects the states on free atoms' orbitals, made orthogonal by Löwdin's method, and our own script averages over energy, so counts and shares are approximate.", "A shell's centre is the mean energy of the middle 80% of its filled states, over all its element's atoms, and its marks are the means around their 10% and 90% points. Its count includes its share of the bonds, so a formally empty shell has one too.", "What a shell has below the lowest energy that is counted, as in the 2s bands of N, O and F, is left out, so its count can be short.", "Energies are from the valence-band top, and states are counted down to −12 eV, or −17 for Ba 5p and Ga 4s. A shell may have gaps between its marks, so its centre is a mean and needn't be a level. Weight in a distant band can pull a mark far out, and the centre too.", "The shares of the highest filled and the lowest empty state are means over any states that are degenerate with them. Those within 0.3 eV can differ, since a flatter band nearby can outweigh that state.", "The rest of the states lies in shells that aren't named, such as most elements' outer s, or in no orbital, as between the atoms. At the lowest empty state it is so large that the named shells are a poor description. Most metals' empty p shells aren't projected on, so their neighbours' counts and shares take in part of that weight.", "The empty d shell of Ba is projected on for the shares, and not for the counts.", "The d shell of Ba is wide enough to take in part of the neighbours' states, so its weight in the filled states can be too high.", "These states are calculated without spin–orbit coupling, which would split Ba 5p.", "The remaining notes are on the crystal's structure and ground state.", "The gap in r²SCAN is typically 20 to 30% too narrow, by our tests."], "values": {"filled_shells": {"Ba 5p": {"electrons_per_atom": 5.9, "centre_eV": -9.68, "lower_mark_eV": -9.8, "upper_mark_eV": -8.3}, "Ga 4s": {"electrons_per_atom": 0.5, "centre_eV": -5.72, "lower_mark_eV": -7.4, "upper_mark_eV": -3.4}, "Ga 4p": {"electrons_per_atom": 0.7, "centre_eV": -3.59, "lower_mark_eV": -5.8, "upper_mark_eV": -1.6}, "O 2p": {"electrons_per_atom": 5.0, "centre_eV": -2.43, "lower_mark_eV": -5.7, "upper_mark_eV": -0.4}}, "shares_within_0.3_eV_of_the_valence_band_top_percent": {"O 2p": 95, "Ba 5d": 1, "Ga 4p": 1, "the rest": 3}, "shares_within_0.3_eV_of_the_conduction_band_bottom_percent": {"Ga 4s": 50, "O 2p": 8, "Ga 4p": 4, "the rest": 38}, "shares_of_the_highest_filled_state_percent": {"O 2p": 98, "the rest": 2}, "shares_of_the_lowest_empty_state_percent": {"Ga 4s": 53, "O 2p": 4, "Ga 4p": 2, "the rest": 41}}, "structure": {"cell": {"a": 5.808, "c": 23.004}, "sites": [["Ba", "2b", "1/3", "2/3", -0.0004], ["Ga", "2a", 0, 0, 0.0109], ["Ga", "2a", 0, 0, 0.2511], ["Ga", "2b", "1/3", "2/3", 0.2782], ["Ga", "2b", "1/3", "2/3", 0.4402], ["Ga", "2b", "1/3", "2/3", 0.5616], ["Ga", "2b", "1/3", "2/3", 0.7237], ["Ga", "6c", 0.1675, 0.8325, 0.8594], ["Ga", "6c", 0.169, 0.831, 0.143], ["O", "2a", 0, 0, 0.1011], ["O", "2a", 0, 0, 0.3977], ["O", "2b", "1/3", "2/3", 0.196], ["O", "2b", "1/3", "2/3", 0.8056], ["O", "6c", 0.1549, 0.8451, 0.6984], ["O", "6c", 0.1557, 0.8443, 0.3021], ["O", "6c", 0.182, 0.818, 0.502], ["O", "6c", 0.4972, 0.5028, 0.1029], ["O", "6c", 0.4977, 0.5023, 0.8991]], "relaxed_in": "r²SCAN", "starting_structure": "a calculated one from the Materials Project"}, "ground_state": {"method": "r²SCAN", "program": "our DFT code", "energy_above_hull_meV_per_atom": 0, "magnetic_order": "none"}, "notes_on_the_results": {"notes": ["The highest energy at which Ba 5p holds most of the states is −9.52 eV, and the next band begins 1.65 eV above that."]}, "run_times": {"this_property": ["Our DFT code, r²SCAN single point with density of states, 2 runs (64 atoms, 75 k-points, 363-point k-mesh for the density of states): 3.3 to 3.4 min each on 16 vCPUs (AMD EPYC).", "Of these, the runs added for the analysis of the shells (methods run: r²SCAN) used 55 vCPU-minutes.", "Of these, the runs added for the analysis of the band edges (methods run: r²SCAN) used 53 vCPU-minutes.", "A calculation may also rest on runs that weren't added for it."]}}